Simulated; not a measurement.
{"formula": "ErPS", "space_group": "Pnma", "property": "large polarons", "method": {"name": "r²SCAN, by Fröhlich's model and Feynman's solution of it, from the band masses, the Born charges and the vibrations at Γ", "program": "our DFT code", "known_error": "In our tests on six simple semiconductors and halides, the electrons' coupling lay within 20% of the value that follows from measurements in five (listed by Devreese, arXiv:cond-mat/0004497) and was half of it in CuCl (whose measured phonon we took from memory), and holes, edges of d or f bands and compounds of Pb, Bi or Po weren't tested; none of those tests used our PAW files with 4f in the core."}, "notes": ["With 4f held in the core, the band edges are those of the other electrons, and the real crystal may have a 4f level between them.", "Masses are in electron masses, at the polar phonons' energy from each band edge, and α is the Fröhlich coupling. The model leaves out short-range forces, which can trap a carrier whatever its α.", "Here k is in the reciprocal vectors of the cell that is given.", "The remaining notes are on the crystal's structure and ground state.", "Er is calculated as trivalent, with its 4f electrons held in the core, so their moment and levels are left out. Its PAW file is pslibrary's, regenerated with an added f projector that was set by agreement with VASP."], "caution": "Some of these results are doubtful; see the notes after them.", "values": {"electron_frohlich_coupling": 0.494, "electron_polaron_binding_meV": 14, "electron_polaron_mass_m_e": 0.31, "hole_frohlich_coupling": 0.536, "hole_polaron_binding_meV": 15, "hole_polaron_mass_m_e": 0.4, "mean_longitudinal_polar_phonon_meV": 28}, "structure": {"cell": {"a": 5.305, "b": 5.275, "c": 16.562}, "sites": [["Er", "4c", 0.0124, 0.25, 0.1464], ["Er", "4c", 0.4853, 0.25, 0.8618], ["P", "8d", 0.208, 0.5364, 0.9974], ["S", "4c", 0.009, 0.25, 0.3156], ["S", "4c", 0.4867, 0.25, 0.6889]], "relaxed_in": "r²SCAN", "starting_structure": "a calculated one from the Materials Project"}, "ground_state": {"method": "r²SCAN", "program": "our DFT code", "energy_above_hull_meV_per_atom": 0, "magnetic_order_without_4f_moments": "none"}, "notes_on_the_results": {"notes": ["ε∞ is 11.60 and ε₀ is 19.3, and 1/ε∞ − 1/ε₀, as a mean over directions, is 0.0346. The longitudinal polar modes that screen most lie between 14 and 35 meV.", "Electrons, at the zone-boundary point k = (0.5, 0, 0): the conductivity mass is 0.27, and α uses ⟨√m⟩² = 0.39, over 2 bands. Summed over the polar modes, α is 0.49, and with a mean phonon of 28 meV the length √(ħ/2mω) is 18.4 Å. The polaron is bound by 14.2 meV, and its mass is 0.31. With the band's anisotropy, the coupling adds to the polaron's mass, to first order, as α = 0.72 would in a round band. By direction and band, the masses run from about 0.079 to 7.9 or more, so one mass stands for them only roughly.", "Holes, at the zone-boundary point k = (0.5, 0, 0.5): the conductivity mass is 0.35, and α uses ⟨√m⟩² = 0.46, over 2 bands. Summed over the polar modes, α is 0.54, and with a mean phonon of 29 meV the length √(ħ/2mω) is 16.9 Å. The polaron is bound by 15.5 meV, and its mass is 0.40. With the band's anisotropy, the coupling adds to the polaron's mass, to first order, as α = 0.74 would in a round band. By direction and band, the masses run from about 0.17 to 9.4 or more, so one mass stands for them only roughly. Another valley at a point near k = (0.29, 0, 0), 0.06 eV further from the gap, is left out. At the zone-boundary point k = (0.5, 0, 0) the valence bands are within 0.02 eV of this edge, which a parabola with that conductivity mass wouldn't be, so the holes' values are rough.", "Each band within 0.12 eV of an edge is calculated out to 0.4 Å⁻¹ from it, and interpolated smoothly between the calculated directions. The conductivity mass is from the carriers' mean squared speed in those bands, by Boltzmann's weights. Their kT is set to two fifths of the phonons' energy, so that a parabolic band's current would be carried at that energy.", "For the coupling and the range of masses, a band is taken as a parabola in each direction, which understates α and the polaron's mass where it flattens further out. Where it doesn't reach the phonons' energy, the parabola is fitted where it comes nearest to that, and is rough. In the coupling, a split-off band counts by its Boltzmann factor at 300 K, or is left out if it's over 0.04 eV away and flat in some direction. A polaron's mass is the conductivity mass times the factor that Feynman's whole solution gives for the ellipsoid that best fits its band.", "With so narrow a calculated gap, ε∞ and a light band's mass can be far off, and the polarons' values with them.", "The remaining notes are on the crystal's structure and ground state.", "Learned potentials relaxed some other structures of this formula and put them higher, and DFT didn't calculate them, so one may still be lower.", "In r²SCAN, a gap as narrow as this crystal's is often half the real one, or less."]}, "run_times": {"this_property": ["Our DFT code, r²SCAN DFPT Γ-point phonons, permittivity and Born charges with their ground state (24 atoms, 100 k-points, 1,536-point k-mesh for the field's response in a reduced basis): 25 min on 16 vCPUs (Intel Xeon).", "Our DFT code, r²SCAN single point with band energies, 5 runs (24 atoms, 50 k-points): from 6 s to 16 s (both of those: bands at 25 k-points) on 16 vCPUs, summing to 50 s.", "Together these used 6.8 vCPU-hours."]}}